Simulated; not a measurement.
{"formula": "BaZnOTe", "space_group": "P6_3mc", "property": "Seebeck coefficient against doping and temperature", "of": {"carriers": "holes"}, "method": {"name": "Boltzmann equation at a constant relaxation time, on r²SCAN's bands with spin–orbit coupling and without rVV10", "program": "The DFT code and BoltzTraP2 26.3.1", "known_error": "In our only tests with gaps over 1 eV in r²SCAN, on three oxides and TiCoSb, whose gaps reach 2.2 eV, it fell short of all 14 measured coefficients, typically by a third. Our checks add no k-points between the lines that a note describes, so a value can occasionally be off by several times what they show, above all where many bands cross near an edge, as in a supercell."}, "notes": ["Each mass is that of one parabolic band with as many holes and the same conductivity or Seebeck coefficient.", "While one sign of carrier conducts, the coefficient depends on how the relaxation time changes with energy, and not on its length. The second set of values has scattering in proportion to the density of states, which in doped crystals missed measurements by more, nearly always falling short, and sometimes had the wrong sign.", "The highest power factor is sought among the dopings of 10¹⁷ to 10²¹ per cm³ that give the coefficient the carriers' own sign, and leave the Fermi level within 0.5 eV of the gap.", "Doping only moves the Fermi level in the static crystal's bands, which is crude at 10²¹ per cm³. Phonon drag and polarons are left out, and whether the crystal can be so doped or so heated isn't calculated.", "The remaining notes are on the crystal's structure and ground state.", "The gap in r²SCAN+rVV10 is typically 20 to 30% too narrow, by our tests.", "With spin–orbit coupling a gap in r²SCAN+rVV10 is usually too narrow, so it needn't be nearer the real one than the gap without."], "caution": "Some of these results are doubtful; see the notes after them.", "values": {"net_doping_per_cm3": [1e+18, 1e+19, 1e+20, 1e+21], "seebeck_coefficient_microvolt_per_K": {"300 K": [429, 238, 89, 25], "600 K": [528, 332, 152, 51], "900 K": [586, 389, 202, 78]}, "seebeck_coefficient_with_scattering_by_density_of_states_microvolt_per_K": {"300 K": [368, 178, 42, 0], "600 K": [461, 266, 94, 4], "900 K": [518, 321, 136, 15]}, "seebeck_coefficient_by_axis_microvolt_per_K": {"a": {"300 K": [430, 239, 90, 24], "600 K": [528, 332, 152, 50], "900 K": [586, 389, 201, 77]}, "c": {"300 K": [416, 223, 65, null], "600 K": [509, 313, 140, null], "900 K": [584, 388, 210, null]}}, "conductivity_over_relaxation_time_1e18_per_ohm_m_s": {"300 K": [0.071, 0.7, 5.7, 26], "600 K": [0.057, 0.56, 5.0, 26], "900 K": [0.047, 0.47, 4.2, 26]}, "conductivity_over_relaxation_time_by_axis_1e18_per_ohm_m_s": {"a": {"300 K": [0.1, 1.0, 8.4, 38], "600 K": [0.084, 0.83, 7.3, 38], "900 K": [0.069, 0.68, 6.2, 38]}, "c": {"300 K": [0.0064, 0.061, 0.41, null], "600 K": [0.0044, 0.043, 0.34, null], "900 K": [0.0034, 0.034, 0.3, null]}}, "fermi_level_below_the_valence_band_top_eV": {"300 K": [-0.06, 0.0, 0.11, 0.39], "600 K": [-0.19, -0.07, 0.08, 0.37], "900 K": [-0.35, -0.17, 0.03, 0.36]}, "conductivity_mass_in_electron_masses": {"300 K": [0.39, 0.41, 0.49, 1.1], "600 K": [0.49, 0.5, 0.57, 1.1], "900 K": [0.6, 0.61, 0.67, 1.1]}, "seebeck_mass_in_electron_masses": {"300 K": [0.61, 0.62, 0.68, 0.83], "600 K": [0.65, 0.66, 0.67, 0.86], "900 K": [0.68, 0.69, 0.7, 0.91]}, "highest_power_factor_over_relaxation_time_1e10_W_per_m_K2_s": {"300 K": 5.0, "600 K": 11, "900 K": 18}, "doping_at_that_power_factor_per_cm3": {"300 K": 4e+19, "600 K": 9e+19, "900 K": 2e+20}, "seebeck_coefficient_at_that_power_factor_microvolt_per_K": {"300 K": 138, "600 K": 160, "900 K": 160}, "gap_of_these_bands_eV": 2.35}, "structure": {"cell": {"a": 4.302, "c": 12.691}, "sites": [["Ba", "2b", "1/3", "2/3", 0], ["Zn", "2a", 0, 0, 0.2037], ["O", "2a", 0, 0, 0.0549], ["Te", "2b", "1/3", "2/3", 0.285]], "relaxed_in": "r²SCAN+rVV10", "starting_structure": "a calculated one, made by putting other elements into a structure from the Materials Project or the Crystallography Open Database and relaxing it with the learned potential PET-OMat"}, "ground_state": {"method": "r²SCAN+rVV10", "program": "dft", "energy_above_hull_meV_per_atom": 34, "magnetic_order": "none"}, "notes_on_the_results": {"notes": ["The bands have a gap of 2.35 eV, against a gap of 2.60 eV without spin–orbit coupling.", "The sums count the calculated bands' states within 1.2 eV of the band edges, with BoltzTraP2's limit on the Fermi function's argument (fd._FD_XMAX) set to 60. For the second set, our script finds the mean squared velocity at each energy in bins of 0.005 meV, on up to eight randomly shifted k-meshes.", "BoltzTraP2 interpolated the bands from 136 k-points that symmetry leaves distinct, and misses further points near the edges by about 1 meV. The crystal's lattice planes lie up to 12.7 Å apart, so each k-point near a band edge was put on a line of 12 across the zone, at right angles to those planes. As a check, the sums were repeated with lines of half as many, and with a Fourier series that is smoother from one line to the next, each time with other random shifts. That changes the given tables of Seebeck coefficients and conductivities by 5% or less, with a coefficient's size taken as at least 86 μV/K and at most 500. Any that it changes by over 5%, or doesn't give, is null, as is an axis's coefficient wherever its conductivity is. So is any mass or power factor that rests on one, or itself changes by over 10%, or whose best doping isn't settled.", "The values without an axis are for grains of all orientations side by side. It can conduct under 5% as well along c as it does at best, so the coefficient there is of little use."]}, "run_times": {"this_property": ["r²SCAN single point, 2 runs (8 atoms): 8 s (54 k-points) and 10 s (243 k-points) on 4 vCPUs (AMD EPYC).", "r²SCAN single point with band energies, 2 runs (8 atoms, 54 k-points): 7 s (bands at 3 k-points) and 13 s (bands at 48 k-points) on 4 vCPUs (AMD EPYC).", "r²SCAN+SOC single point with band energies, 2 runs (8 atoms, 54 k-points): 13 s (bands at 24 k-points) and 18 s (bands at 59 k-points) on 16 vCPUs (Intel Xeon).", "r²SCAN+SOC single point with band energies, 2 runs (8 atoms, 54 k-points): 24 s (bands at 6 k-points) and 30 s (bands at 10 k-points) on 4 vCPUs (Intel Xeon).", "r²SCAN+SOC single point with band energies (8 atoms, 54 k-points, bands at 71 k-points): 2.6 min on 4 vCPUs (Intel Xeon).", "BoltzTraP2, band interpolation and Boltzmann transport, 3 runs (8 atoms, 16 bands): from 30 s to 44 s (both of those: 136 irreducible k-points) on 4 vCPUs (AMD EPYC), summing to 1.9 min.", "Together these used 33 vCPU-minutes."]}}